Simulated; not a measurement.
{"formula": "MgHg3S4", "space_group": "P-43m", "property": "surface energy and band edges", "of": {"face": "(1 1 0)", "termination": "half a plane of Hg2S2, with MgHgS2 at 2.03 Å beneath it as cut"}, "method": {"name": "r²SCAN+rVV10 on a slab, with HSE06 for the band edges that are marked so", "program": "dft", "known_error": "In our tests on ten faces, ionisation energies were on average 0.4 eV off in HSE06 and 0.8 in r²SCAN, and up to 1.1 and 1.7 too low (MgO), and seven faces' affinities 0.3 and 0.4 eV off on average, and up to 0.9 and 1.2; the surface energy is untested."}, "notes": ["The band edges are the crystal's own, and leave out the face's states in the gap.", "The cut leaves half of one plane on each side, and a face that ends in a whole plane can have very different values.", "The cut breaks 12.5 Hg–S (2.55 Å) bonds per nm², for the two new faces together.", "The slab is bare and stoichiometric. A learned potential (PET-OMat) chose its cut and starting positions, from which r²SCAN+rVV10 relaxed it, with its middle held. A reconstruction may have been missed.", "The values leave out spin–orbit coupling.", "The remaining notes are on the crystal's structure and ground state.", "Without spin–orbit coupling, a narrow gap in r²SCAN+rVV10 of a compound of Sb, Te, Hg or Tl can be too wide as well as too narrow."], "caution": "Some of these results are doubtful; see the notes after them.", "values": {"surface_energy_J_per_m2": 0.54, "ionisation_energy_eV": 7.11, "electron_affinity_eV": 6.34, "ionisation_energy_hse06_eV": 7.5, "electron_affinity_hse06_eV": 6.13, "gap_at_face_eV": 0.21, "filled_surface_states_above_valence_top_eV": 0.56, "tensile_surface_stress_averaged_over_directions_N_per_m": 0.2, "outer_atoms_move_out_from_slab_middle_A": {"S": 0.26, "Hg": -0.71}}, "structure": {"cell": {"a": 5.83}, "sites": [["Mg", "1a", 0, 0, 0], ["Hg", "3c", 0, 0.5, 0.5], ["S", "4e", 0.2421, 0.2421, 0.2421]], "relaxed_in": "r²SCAN+rVV10", "starting_structure": "a calculated one from the Alexandria database", "slab": {"atoms": 40, "thickness_A": 20.6, "surface_cell": {"a": 5.83, "b": 8.24, "gamma": 90.0}}}, "ground_state": {"method": "r²SCAN+rVV10", "program": "dft", "energy_above_hull_meV_per_atom": 54, "magnetic_order": "none"}, "notes_on_the_results": {"notes": ["Relaxing moves Hg atoms by up to 1.1 Å, so the values are of a face that has rearranged, and may no longer end as it was cut.", "Another cut of this face gives 0.46 J/m², as the mean of its two sides."]}, "run_times": {"this_property": ["The learned potential PET-OMat, first guess at the structure, which DFT may not use (8 atoms): 9 s on 4 vCPUs (AMD EPYC).", "The learned potential PET-OMat, screening and relaxations of candidate slabs, 2 runs (at most 128 atoms): 40 s (1 face) and 3.7 min (9 faces) on 16 vCPUs (AMD EPYC).", "r²SCAN+rVV10 relaxation in a fixed cell, 6 runs (cell with vacuum): from 50 s (24 atoms, 16 k-points, 3 steps) to 4.3 min (40 atoms, 12 k-points, 7 steps) on 16 vCPUs, summing to 14 min.", "r²SCAN+rVV10 single point, 7 runs (cell with vacuum): from 16 s (24 atoms, 25 k-points) to 2.1 min (40 atoms, 20 k-points) on 16 vCPUs, summing to 7.0 min.", "r²SCAN+rVV10 single point, 5 runs: from 7 s (8 atoms, 150 k-points) to 51 s (24 atoms, 6 k-points, cell with vacuum) on 4 vCPUs (AMD EPYC), summing to 2.5 min.", "r²SCAN+rVV10 single point with band energies, 3 runs (cell with vacuum): from 65 s (32 atoms, 25 k-points, bands at 20 k-points) to 4.8 min (40 atoms, 20 k-points, bands at 29 k-points) on 16 vCPUs (AMD EPYC), summing to 9.8 min.", "r²SCAN+rVV10 single point with band energies (8 atoms, 5×5×5 k-mesh, bands at 1 k-point): 7 s on 4 vCPUs (AMD EPYC).", "HSE06 single point, 4 runs: from 14 s (8 atoms, 5×5×5 k-mesh) to 6.6 min (24 atoms, 6 k-points, cell with vacuum) on 16 vCPUs (AMD EPYC), summing to 12 min.", "Together these used 13 vCPU-hours.", "These runs were for 3 cuts of its faces together."]}}